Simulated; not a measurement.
{"series": "Loss of NiPr2 from Al(NiPr2)Z2 as a radical, in the gas", "what_changes": "the ligand Z, which stays", "about": "These values are gathered from the members' own records, and the series may have further members that aren't given here. A pair of members is compared in the methods that have both. The methods disagree on it if two put it in opposite orders, each by more than any stated margin, and it's otherwise too close to tell if one is within that margin. Signs are counted likewise. A percentage is null where the mean size is within the margin. Agreement between methods doesn't show that they're right.", "quantities": [{"quantity": "the reaction's enthalpy at 298 K, in kJ/mol", "methods_and_checks": ["Single points, in Gaussian bases, on PBE0-D3(BJ) structures, with shared vibrational and spin–orbit terms. CCSD(T) is in a triple-zeta basis, with MP2's correction to quadruple zeta. A member may never have been made. The check that follows covers only the members that are marked as within it. On 36 measured main-group bond enthalpies (nearly all to H, halogens or alkyls, and none of them to Ga or In), ωB97M-V is off by a mean of 10 kJ/mol (3.1%), and passes the marks that were set beforehand."], "members": [{"member": "AlH2(NiPr2) (Z = H)", "ωB97M-V": 397.1, "PBE0-D3(BJ)": 369.2, "r²SCAN-D4": 360.4, "ωB97M(2)": 396.1, "CCSD(T)": 393.0}, {"member": "AlMe2(NiPr2) (Z = Me)", "ωB97M-V": 396.9, "PBE0-D3(BJ)": 366.1, "r²SCAN-D4": 357.0, "ωB97M(2)": 394.4, "CCSD(T)": 392.7}, {"member": "AlCl2(NiPr2) (Z = Cl)", "ωB97M-V": 389.0, "PBE0-D3(BJ)": 361.9, "r²SCAN-D4": 350.5, "ωB97M(2)": 386.8, "CCSD(T)": 387.0}, {"member": "Al(NiPr2)3 (Z = NiPr2, diisopropylamido)", "ωB97M-V": 381.2, "PBE0-D3(BJ)": 342.8, "r²SCAN-D4": 326.3, "ωB97M(2)": 368.3}], "agreement": {"margin": 4.0, "all methods": {"on_each_member's_sign": {"agree": 4, "disagree": 0}, "on_each_pair's_order": {"agree": 5, "disagree": 0, "too_close_to_tell": 1}}, "PBE0-D3(BJ) against ωB97M-V": {"on_each_member's_sign": {"agree": 4, "disagree": 0}, "on_each_pair's_order": {"agree": 5, "disagree": 0, "too_close_to_tell": 1}, "mean_difference": -31.0, "mean_absolute_difference_as_percent_of_the_mean_size": 7.9, "mean_absolute_difference_in_changes_between_members_as_percent_of_their_mean_size": 66.2}, "r²SCAN-D4 against ωB97M-V": {"on_each_member's_sign": {"agree": 4, "disagree": 0}, "on_each_pair's_order": {"agree": 5, "disagree": 0, "too_close_to_tell": 1}, "mean_difference": -42.5, "mean_absolute_difference_as_percent_of_the_mean_size": 10.9, "mean_absolute_difference_in_changes_between_members_as_percent_of_their_mean_size": 100.7}, "ωB97M(2) against ωB97M-V": {"on_each_member's_sign": {"agree": 4, "disagree": 0}, "on_each_pair's_order": {"agree": 5, "disagree": 0, "too_close_to_tell": 1}, "mean_difference": -4.65, "mean_absolute_difference_as_percent_of_the_mean_size": 1.2, "mean_absolute_difference_in_changes_between_members_as_percent_of_their_mean_size": 64.7}, "CCSD(T) against ωB97M-V": {"on_each_member's_sign": {"agree": 3, "disagree": 0}, "on_each_pair's_order": {"agree": 2, "disagree": 0, "too_close_to_tell": 1}, "mean_difference": -3.43, "mean_absolute_difference_as_percent_of_the_mean_size": 0.9, "mean_absolute_difference_in_changes_between_members_as_percent_of_their_mean_size": 27.2}}}, {"quantity": "the length of the bond that breaks, in Å", "methods_and_checks": ["Relaxed in PBE0-D3(BJ), in the DFT code. On 33 measured gas-phase bond lengths, PBE0-D3(BJ) is off by a mean of 0.009 Å (0.5%), and passes the marks that were set beforehand."], "members": [{"member": "AlH2(NiPr2) (Z = H)", "PBE0-D3(BJ)": 1.776}, {"member": "AlMe2(NiPr2) (Z = Me)", "PBE0-D3(BJ)": 1.788}, {"member": "AlCl2(NiPr2) (Z = Cl)", "PBE0-D3(BJ)": 1.758}, {"member": "Al(NiPr2)3 (Z = NiPr2, diisopropylamido)", "PBE0-D3(BJ)": 1.805}]}]}